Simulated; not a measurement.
{"formula": "Bi2CoSnO6", "space_group": "P2_1/c", "property": "Bader charges", "method": {"name": "r²SCAN+U (U = 2.3 eV on Co), with Bader's analysis of the density", "program": "our DFT code", "known_error": "In our tests on over 100 crystals, our DFT code's and VASP's mean charges of an element differed by 0.01 e in the median, and by about 0.3 e at most, in perchlorates, where our DFT code's match a calculation with all the electrons."}, "notes": ["A Bader charge is not an oxidation state: in a salt it's usually smaller, and in an alloy it also counts how the atoms share the space.", "Our own script averages the atoms' charges, and gives any maximum of the density on a bond between two like atoms of a non-metal or metalloid to those atoms.", "The values leave out spin–orbit coupling.", "The remaining notes are on the crystal's structure and ground state.", "In our tests on oxides, the gap in r²SCAN with a U missed measured ones by 0.5 eV on average, and was about as often too wide as too narrow.", "With spin–orbit coupling a gap in r²SCAN+U is usually too narrow, so it needn't be nearer the real one than the gap without.", "r²SCAN+U can choose the wrong magnetic order, or give one to a crystal that really has none."], "caution": "The crystal's structure or ground state is in some doubt; see the notes after the results.", "structure": {"cell": {"a": 5.52, "b": 5.895, "c": 9.603, "beta": 124.59}, "sites": [["Bi", "4e", 0.2408, 0.0475, 0.751], ["Co", "2a", 0, 0, 0], ["Sn", "2d", 0.5, 0, 0.5], ["O", "4e", 0.1361, 0.1825, 0.4506], ["O", "4e", 0.2743, 0.696, 0.4475], ["O", "4e", 0.3668, 0.0367, 0.2507]], "relaxed_in": "r²SCAN+U (U = 2.3 eV on Co)", "starting_structure": "a calculated one from the Alexandria database"}, "values": {"mean_charges_e": {"Bi": 1.95, "Co": 1.42, "Sn": 2.52, "O": -1.3}, "mean_basin_volumes_Å3": {"Bi": 16.9, "Co": 9.3, "Sn": 9.8, "O": 12.6}}, "ground_state": {"method": "r²SCAN+U", "program": "our DFT code", "energy_above_hull_meV_per_atom": 50, "magnetic_order": "antiferromagnetic"}, "notes_on_the_results": {"notes": ["The remaining notes are on the crystal's structure and ground state.", "The ground state's band edges weren't searched for again with spin–orbit coupling, so its gap with that may be too wide."]}, "run_times": {"this_property": ["Our DFT code, r²SCAN+U single point with Bader charges (40 atoms, 96 k-points, spin-polarised): 2.5 min on 16 vCPUs (AMD EPYC)."]}}